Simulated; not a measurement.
{"what": "Modifying a surface, as before an etch: added Br, on bare VN(100)", "coverage": "8 Br atoms in the cell, which is 11.9 per nm², or 1 for each (1×1) cell of the unreconstructed face", "series": "The coverage changes, through 1, 2, 4, 6, 8 and 12 in the cell.", "method": "Plane-wave PAW DFT in our DFT code, with a smooth cutoff centred on 570 eV, a shifted 4×4 mesh, a dipole correction, and Gaussian smearing of 0.2 eV, extrapolated to zero. Slabs and gases were relaxed in r²SCAN+rVV10. RPBE and rev-vdW-DF2 are single points on the r²SCAN+rVV10 structures and lattice, and of those only rev-vdW-DF2 has dispersion. The cell keeps the untreated lattice, so a modified layer can be strained. Energies have no zero-point, thermal or spin–orbit terms, and none is a barrier. Each slab's energy had a search for lower electronic states, spin-polarised ones included. Each gas is the lowest of a few shapes, in each functional's own lowest spin, which needn't be the measured ground state.", "starting_surface": "V₃₂N₃₂, over 67.0 Å². The slab was cut from the bulk crystal, with 4 atomic layers. The lowest 2 are held at the bulk's places.", "search": "Basin hopping with short anneals, on the learned potentials PET-MAD-XS and PET-MAD-S (1.6), which have no spin, tried 10,161 structures, with the added atoms on the surface, in its bonds and beneath it. From the lowest, 200 more were tried on another learned potential. The lowest structures on like materials and with other added elements were also tried here, first on a learned potential. The structure shown was missed by this coverage's own search, and made from the lowest with another element in the added one's place. The surface's own atoms could move, but none was added or lost. A structure didn't count if a molecule had come off, if two like added atoms had bonded, if one lay among the held atoms, or if it stood over 6 Å above the starting top. DFT calculated 16 of them and relaxed 11, with PET-MAD-S choosing the optimiser's steps. 5 others went uncalculated, for want of time. The lowest in this cell needn't be the real surface's form, nor one that it can reach.", "known_errors": "This surface's values haven't been checked against measurements. On elemental metals, r²SCAN+rVV10 overbound 14 measured adatoms by a mean 12% of their bonds (0.41 eV), and RPBE erred by 5%. Against nine measured enthalpies of reactions among main-group gases, the bare electronic energies were off by a mean 2% (0.16 eV) in r²SCAN+rVV10, 8% in RPBE, 5% in rev-vdW-DF2 and 2% in HSE06. Against four of tungsten's fluorides, which also lack spin–orbit coupling, r²SCAN+rVV10 overbound by a mean 7% (0.9 eV). Removal energies haven't been checked against measurements, and aren't etch rates. They can jump by several eV between coverages, with how well the hole heals. Of about 1,600 whose remaining atoms another calculation also reached, a fifth were over 10% lower with the rest in its lowest known form. RPBE's removal energies can be far below the others'. In one test each on Si, TiN and HfO₂, relaxing the slabs in RPBE at its own volume raised them by 1, 5 and 19% (up to 0.65 eV), which closed under a fifth of that difference. A second search, twice as hard and from another seed, ended over 0.05 eV a cell above or below the first in 3 of 78 plain overlayers, and in 33 of 76 rebuilt layers. Those 33 differed by a median 3% of the mean reaction energy (0.04 eV), and four by over 10%. On the same structures and one k-point, VASP differed from our DFT code by a mean 0.7% in both 173 reaction energies (0.01 eV) and 100 removal energies (0.03 eV). Lower structures can still have been missed. A rebuilt layer's shift of levels depends on the structure that its search ended in, which all the methods share. In 76 such layers a second search moved it by a mean 22% (0.24 eV) in r²SCAN+rVV10, and by up to 2 eV, with a change of sign. It moved 78 plain overlayers' shifts by a mean 4%, and seven of those by 0.05 to 0.5 eV. ", "doubts": ["Some of these results are doubtful; see the notes after them."], "lowest_structure_in_r²SCAN+rVV10": "Back bonds broken in the cell: 14. Added atoms that lie beneath a neighbour: 1. Atoms other than H, N, O, S and halogens that lie over 1.2 Å from the starting places that they best match: 2 V (up to 5.2 Å; 2 lifted by over 1.5 Å, and at most 4.0). New bonds among the surface's own atoms: 4 V–N.", "reaction_energies_eV (negative is downhill)": [{"reaction": "1/2 Br₂(g) → Br(surface)", "mean_from_the_starting_surface": {"r²SCAN+rVV10": -1.25, "RPBE": -0.64, "rev-vdW-DF2": -0.97}, "methods_on_its_sign": "they agree", "mean_from_6_to_8_in_the_cell": {"r²SCAN+rVV10": -0.58, "RPBE": -0.22, "rev-vdW-DF2": -0.51}}, {"reaction": "Br(g) → Br(surface)", "mean_from_the_starting_surface": {"r²SCAN+rVV10": -2.42, "RPBE": -1.76, "rev-vdW-DF2": -2.21}, "methods_on_its_sign": "they agree"}, {"reaction": "HBr(g) → Br(surface) + 1/2 H₂(g)", "mean_from_the_starting_surface": {"r²SCAN+rVV10": -0.73, "RPBE": -0.17, "rev-vdW-DF2": -0.53}, "methods_on_its_sign": "they agree"}], "taking_off_an_atom": {"about": "The energy to take one atom of the surface into the gas, alone or with ligands from within 5 Å. PET-MAD-S ranked up to 12 unlike atoms that have enough within that reach, mostly with only their own and the nearest others, and DFT relaxed what the easiest of those left behind. That had no further search, so each value is an upper bound on its reaction's energy in this cell. A lone atom was taken from a modified site. Bonds and moves are net changes, since a like atom can drop into the hole. Only these products were tried.", "from_this_surface": [{"leaves_as": "VBr₂(g)", "its_unpaired_electrons_in_r²SCAN+rVV10": 3, "energy_eV": {"r²SCAN+rVV10": 3.75, "RPBE": 2.64, "rev-vdW-DF2": 4.11}, "methods_on_the_sign": "they agree", "bonds_cut": {"V–N": 1, "V–Br": 2}, "net_bonds_gained_by_the_rest": {"V–N": -1}, "its_ligands": "It had 2 of its 2 ligands already.", "atoms_tried": 4, "largest_move_of_the_rest_Å": 0.62, "doubts": ["Some of these results are doubtful; see the notes after them."], "with_the_rest_in_its_lowest_known_form": {"about": "Another calculation reached a lower structure of the remaining atoms, by taking VBr₂ off the surface with added Br (8 in the cell), in another structure of that surface. Getting there from this one may take several hops, which weren't calculated, or only another order of the spins.", "energy_eV": {"r²SCAN+rVV10": 3.3, "RPBE": 2.38, "rev-vdW-DF2": 2.77}, "doubts": ["Some of these results are doubtful; see the notes after them."], "notes_on_the_results": {"doubts": ["It's magnetic in r²SCAN+rVV10 (34.0 μB over all atoms) but hardly or not at all in rev-vdW-DF2, so that may be r²SCAN's known excess of magnetism.", "In r²SCAN+rVV10 the program warned of: unconfirmed state.", "In RPBE the program warned of: unconfirmed state.", "In rev-vdW-DF2 the program warned of: unconfirmed state."]}}, "notes_on_the_results": {"doubts": ["In r²SCAN+rVV10 the program warned of: unconfirmed state.", "In RPBE the program warned of: unconfirmed state.", "In rev-vdW-DF2 the program warned of: unconfirmed state."]}}, {"leaves_as": "VBr₄(g)", "its_unpaired_electrons_in_r²SCAN+rVV10": 1, "energy_eV": {"r²SCAN+rVV10": 1.49, "RPBE": -0.99, "rev-vdW-DF2": 0.59}, "methods_on_the_sign": "they disagree, though the two with dispersion agree", "bonds_cut": {"V–Br": 2, "V–N": 1}, "net_bonds_gained_by_the_rest": {"V–Br": -1}, "its_ligands": "It had 4 of its 4 ligands already.", "atoms_tried": 4, "largest_move_of_the_rest_Å": 0.76, "doubts": ["Some of these results are doubtful; see the notes after them."], "with_the_rest_in_its_lowest_known_form": {"about": "Another calculation reached a lower structure of the remaining atoms, by taking VBr₄ off the surface with added Br (8 in the cell), in another structure of that surface. Getting there from this one may take several hops, which weren't calculated, or only another order of the spins.", "energy_eV": {"r²SCAN+rVV10": 1.17, "RPBE": -1.07, "rev-vdW-DF2": 0.6}, "doubts": ["Some of these results are doubtful; see the notes after them."], "notes_on_the_results": {"doubts": ["It's magnetic in r²SCAN+rVV10 (33.6 μB over all atoms) but hardly or not at all in rev-vdW-DF2, so that may be r²SCAN's known excess of magnetism.", "In r²SCAN+rVV10 the program warned of: unconfirmed state.", "In RPBE the program warned of: unconfirmed state.", "In rev-vdW-DF2 the program warned of: unconfirmed state."]}}, "notes_on_the_results": {"doubts": ["It's magnetic in r²SCAN+rVV10 (32.1 μB over all atoms) but hardly or not at all in rev-vdW-DF2, so that may be r²SCAN's known excess of magnetism.", "In r²SCAN+rVV10 the program warned of: unconfirmed state.", "In RPBE the program warned of: unconfirmed state.", "In rev-vdW-DF2 the program warned of: unconfirmed state."]}}], "from_the_starting_surface": [{"leaves_as": "V(g)", "its_unpaired_electrons_in_r²SCAN+rVV10": 5, "energy_eV": {"r²SCAN+rVV10": 7.63, "RPBE": 6.79, "rev-vdW-DF2": 8.02}, "methods_on_the_sign": "they agree", "bonds_cut": {"V–N": 5}, "atoms_tried": 1, "largest_move_of_the_rest_Å": 0.19, "doubts": ["Some of these results are doubtful; see the notes after them."], "with_the_rest_in_its_lowest_known_form": {"about": "Another calculation reached a lower structure of the remaining atoms, by taking VBr₄ off the surface with added Br (4 in the cell). Getting there from this one may take several hops, which weren't calculated, or only another order of the spins.", "energy_eV": {"r²SCAN+rVV10": 7.47, "RPBE": 6.84, "rev-vdW-DF2": 8.05}, "doubts": ["Some of these results are doubtful; see the notes after them."], "notes_on_the_results": {"doubts": ["It's magnetic in r²SCAN+rVV10 (34.9 μB over all atoms) but hardly or not at all in rev-vdW-DF2, so that may be r²SCAN's known excess of magnetism.", "In r²SCAN+rVV10 the program warned of: unconfirmed state.", "In RPBE the program warned of: unconfirmed state.", "In rev-vdW-DF2 the program warned of: unconfirmed state."]}}, "notes_on_the_results": {"doubts": ["It's magnetic in r²SCAN+rVV10 (34.2 μB over all atoms) but hardly or not at all in rev-vdW-DF2, so that may be r²SCAN's known excess of magnetism.", "In r²SCAN+rVV10 the program warned of: unconfirmed state.", "In RPBE the program warned of: unconfirmed state.", "In rev-vdW-DF2 the program warned of: unconfirmed state."]}}]}, "the_modified_layer": {"about": "All in r²SCAN+rVV10, as means over each group. For the surface's own atoms, two numbers are the values before and after the modification. Bonds are judged by distance. A back bond joins two of the starting surface's atoms, other than H and terminal groups, and counts as broken once it's 25% longer or another atom has gone into it. ICOHP (more negative for a stronger covalent bond, and not a bond energy) and the bond order ICOBI come from our DFT code's own, still provisional projection, and compare only between bonds of the same elements. Bader's charges are left out where their basins are in doubt. Löwdin's depend on the projection, and show only trends.", "added_atoms": [{"atoms": "4 Br, bonded to 2 V", "height_over_those_Å": 1.46, "Bader_charge_e": -0.49, "Löwdin_charge_e": -0.2, "Br–V": {"length_Å": 2.51, "range_Å": [2.49, 2.58], "ICOHP_eV": -2.59, "ICOBI": 0.5}}, {"atoms": "2 Br, bonded to 1 V", "height_over_those_Å": 1.3, "Bader_charge_e": -0.44, "Löwdin_charge_e": -0.24, "Br–V": {"length_Å": 2.339, "range_Å": [2.31, 2.37], "ICOHP_eV": -4.0, "ICOBI": 0.98}}, {"atoms": "1 Br, bonded to 2 V, with at least one of those over 0.6 Å above it", "height_over_those_Å": 0.69, "Bader_charge_e": -0.51, "Löwdin_charge_e": -0.28, "Br–V": {"length_Å": 2.583, "ICOHP_eV": -2.29, "ICOBI": 0.45}}, {"atoms": "1 Br, bonded to 3 V", "height_over_those_Å": 1.25, "Bader_charge_e": -0.48, "Löwdin_charge_e": -0.04, "Br–V": {"length_Å": 2.537, "range_Å": [2.47, 2.62], "ICOHP_eV": -2.31, "ICOBI": 0.4}}], "lowest_and_highest_added_atom_over_the_starting_top_Å": [0.43, 5.17], "mean_distance_to_the_nearest_like_added_atom_Å": {"Br": 3.3}, "the_surface's_atoms": [{"atoms": "5 V, bonded to 1 Br of the added atoms", "rise_Å": 0.06, "Bader_charge_e": [1.69, 1.71], "change_of_Löwdin_charge_e": -0.03, "size_of_the_Hirshfeld_moment_μB": [1.01, 0.93], "back_bonds_an_atom": {"before": 5.2, "kept": 4.8, "broken": 0.4}, "kept_back_bonds": {"to": "N", "length_Å": [2.04, 2.05], "ICOHP_eV": [-3.43, -3.47], "ICOBI": [0.536, 0.536]}}, {"atoms": "1 V, bonded to 2 Br of the added atoms", "rise_Å": 0.23, "Bader_charge_e": [1.71, 1.68], "change_of_Löwdin_charge_e": -0.05, "size_of_the_Hirshfeld_moment_μB": [0.84, 1.28], "back_bonds_an_atom": {"before": 5.0, "kept": 4.0, "broken": 1.0}, "kept_back_bonds": {"to": "N", "length_Å": [2.029, 2.051], "ICOHP_eV": [-3.55, -3.4], "ICOBI": [0.578, 0.538]}}, {"atoms": "2 lifted V, bonded to 4 Br of the added atoms", "rise_Å": 3.16, "Bader_charge_e": [1.69, 1.68], "change_of_Löwdin_charge_e": -0.04, "size_of_the_Hirshfeld_moment_μB": [1.03, 1.37], "back_bonds_an_atom": {"before": 5.0, "kept": 0.0, "broken": 5.0, "new": {"N": 1.5}}}], "broken_back_bonds_in_the_cell": 14, "the_cell's_net_and_summed_absolute_moments_μB": {"before": [5.45, 36.8], "after": [-1.0, 35.8], "note": "18.9 of that last sum lies on the held atoms at the slab's back, and not in the modified layer."}}, "levels_eV": {"work_function_before_and_after": {"r²SCAN+rVV10": [3.64, 6.32], "RPBE": [3.5, 5.7], "rev-vdW-DF2": [4.04, 5.88]}, "its_change": {"r²SCAN+rVV10": 2.68, "RPBE": 2.2, "rev-vdW-DF2": 1.84}}, "other_structures": {"others_that_r²SCAN+rVV10_relaxed_to_within_0.01_to_0.2_eV_a_cell": 2, "some_with_other_sites_or_bonds (which needn't be the next lowest)": [{"r²SCAN+rVV10_energy_above_this_one_eV_a_cell": 0.11, "added_atoms": "5 Br bonded to 1 V; 3 Br bonded to 2 V, with at least one of those over 0.6 Å above it. Broken bonds of the surface's own: 5."}, {"r²SCAN+rVV10_energy_above_this_one_eV_a_cell": 2.37, "added_atoms": "8 Br bonded to 1 V. Broken bonds of the surface's own: 0."}]}, "structure": {"about": "Relaxed in r²SCAN+rVV10, in Cartesian Å, and without its 32 deepest atoms.", "cell": [[8.183, 0.0, 0.0], [0.0, 8.183, 0.0], [0.0, 0.0, 26.0]], "added": ["Br 2.10 3.41 13.51", "Br 3.70 6.74 13.43", "Br 0.23 6.32 13.04", "Br 4.16 3.96 10.96", "Br 5.83 6.82 10.78", "Br 7.96 3.81 10.77", "Br 0.46 0.57 10.69", "Br 3.89 1.67 8.78"], "others": ["V 2.36 5.34 12.17", "V 0.05 6.29 10.47", "N 2.03 6.04 10.46", "V 2.19 6.12 8.72", "N 0.00 6.16 8.48", "V 4.21 4.13 8.37", "V 6.06 6.36 8.35", "N 6.11 4.09 8.30", "V 8.01 3.97 8.26", "N 4.08 6.11 8.25", "V 0.03 0.26 8.25", "N 2.06 4.26 8.21", "N 0.00 2.10 8.19", "N 6.30 0.07 8.19", "N 1.97 7.94 8.11", "V 6.22 2.01 8.03", "V 2.06 4.11 6.45", "V 0.04 6.13 6.43", "V 2.06 8.13 6.42", "V 4.06 6.20 6.30", "V 6.11 4.17 6.22", "N 4.07 4.10 6.22", "V 6.12 8.12 6.20", "N 6.15 6.15 6.19", "V 0.15 2.08 6.19", "N 6.13 2.05 6.19", "N 0.02 4.11 6.18", "N 0.03 0.00 6.18", "V 3.97 1.96 6.17", "N 2.05 2.04 6.12", "N 4.08 8.14 6.12", "N 2.05 6.12 6.10"]}, "notes_on_the_results": {"doubts": ["In r²SCAN+rVV10 the program warned of: unconfirmed state.", "In RPBE the program warned of: unconfirmed state.", "In rev-vdW-DF2 the program warned of: unconfirmed state.", "Of the starting surface: It's magnetic in r²SCAN+rVV10 (36.8 μB over all atoms) but hardly or not at all in rev-vdW-DF2, so that may be r²SCAN's known excess of magnetism.", "Of the starting surface: In r²SCAN+rVV10 the program warned of: unconfirmed state.", "Of the starting surface: In RPBE the program warned of: unconfirmed state.", "Of the starting surface: In rev-vdW-DF2 the program warned of: unconfirmed state."]}, "run_times": ["r²SCAN+rVV10 relaxation of the starting surface in our DFT code, with other functionals' single points (64 atoms): 5,488 s on 16 vCPUs (AMD EPYC).", "r²SCAN+rVV10 relaxations of a gas in our DFT code, with other functionals' single points, 7 runs (1 to 5 atoms): 29 to 3,618 s each on 8 vCPUs (AMD EPYC, AMD EPYC 9755).", "relaxations with the treatment undone, on the learned potential PET-MAD-S (1.6): 69 s on 32 vCPUs (AMD EPYC 9755).", "r²SCAN+rVV10 relaxations of the surfaces that products leave behind, in our DFT code, with other functionals' single points, 2 runs (63 to 69 atoms): 2,286 to 7,269 s each on 32 vCPUs (AMD EPYC, AMD EPYC 9755).", "basin hopping on the learned potentials PET-MAD-XS and PET-MAD-S (1.6), 2 runs (72 atoms): 875 to 965 s each on 16 vCPUs (Intel Xeon).", "random changes to structures, with no calculation: 9 s on 4 vCPUs (AMD EPYC).", "relaxations with a learned potential, and not DFT, 2 runs (72 atoms): 3 to 35 s each on one shared H100.", "r²SCAN+rVV10 relaxations of a coverage's candidates in our DFT code, with other functionals' single points, 2 runs (72 atoms): 4,687 to 19,559 s each on 32 vCPUs (AMD EPYC 9755, Intel Xeon).", "a look for atoms to remove, on the learned potential PET-MAD-S (1.6): 49 s on 32 vCPUs (AMD EPYC 9755)."]}